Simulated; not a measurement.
{"formula": "Ca4AsTe2Br", "space_group": "P2/m", "property": "orbital make-up of the electronic states", "method": {"name": "r²SCAN+rVV10, with Löwdin's projections of the states", "program": "our DFT code", "known_error": "In our tests on 61 crystals, our DFT code and VASP agreed within 0.05 eV on a centre and 1 point on a share nine times in ten, but another choice of orbitals often changes a share by 10 to 60% of itself, and typically moves a centre by 0.1 eV, or by 0.3 for an early metal's d and 0.7 for a metal's p."}, "notes": ["Our DFT code projects the states on free atoms' orbitals, made orthogonal by Löwdin's method, and our own script averages over energy, so counts and shares are approximate.", "A shell's centre is the mean energy of the middle 80% of its filled states, over all its element's atoms, and its marks are the means around their 10% and 90% points. Its count includes its share of the bonds, so a formally empty shell has one too.", "Energies are from the valence-band top, and states are counted down to −17 eV. A shell may have gaps between its marks, so its centre is a mean and needn't be a level. Weight in a distant band can pull a mark far out, and the centre too.", "The shares of the highest filled and the lowest empty state are means over any states that are degenerate with them. Those within 0.3 eV can differ, since a flatter band nearby can outweigh that state.", "The rest of the states lies in shells that aren't named, such as most elements' outer s, or in no orbital, as between the atoms. Most metals' empty p shells aren't projected on, so their neighbours' counts and shares take in part of that weight.", "The empty d shell of Ca is projected on for the shares, and not for the counts.", "The d shell of Ca is wide enough to take in part of the neighbours' states, so its weight in the filled states can be too high.", "These states are calculated without spin–orbit coupling, which would split Br 4p and Te 5p.", "The remaining notes are on the crystal's structure and ground state.", "Without spin–orbit coupling, a narrow gap in r²SCAN+rVV10 of a compound of Sb, Te, Hg or Tl can be too wide as well as too narrow.", "With spin–orbit coupling a gap in r²SCAN+rVV10 is usually too narrow, so it needn't be nearer the real one than the gap without."], "structure": {"cell": {"a": 7.544, "b": 4.391, "c": 7.556, "beta": 108.84}, "sites": [["Ca", "2m", 0.2304, 0, 0.7558], ["Ca", "2n", 0.2278, 0.5, 0.2301], ["As", "1a", 0, 0, 0], ["Te", "1f", 0, 0.5, 0.5], ["Te", "1g", 0.5, 0, 0.5], ["Br", "1e", 0.5, 0.5, 0]], "relaxed_in": "r²SCAN+rVV10", "starting_structure": "a calculated one from the Alexandria database"}, "values": {"filled_shells": {"As 4s": {"electrons_per_atom": 1.8, "centre_eV": -9.19, "lower_mark_eV": -9.3, "upper_mark_eV": -8.9}, "As 4p": {"electrons_per_atom": 5.0, "centre_eV": -0.97, "lower_mark_eV": -2.0, "upper_mark_eV": -0.4}, "Te 5s": {"electrons_per_atom": 1.8, "centre_eV": -10.71, "lower_mark_eV": -11.2, "upper_mark_eV": -10.2}, "Te 5p": {"electrons_per_atom": 5.4, "centre_eV": -2.28, "lower_mark_eV": -3.3, "upper_mark_eV": -1.1}, "Br 4p": {"electrons_per_atom": 5.7, "centre_eV": -5.25, "lower_mark_eV": -5.5, "upper_mark_eV": -4.6}}, "shares_within_0.3_eV_of_the_valence_band_top_percent": {"As 4p": 61, "Te 5p": 20, "Ca 3d": 16, "the rest": 2}, "shares_within_0.3_eV_of_the_conduction_band_bottom_percent": {"Ca 3d": 90, "Te 5p": 1, "As 4p": 1, "the rest": 8}, "shares_of_the_highest_filled_state_percent": {"As 4p": 62, "Te 5p": 27, "Ca 3d": 9, "Br 4p": 1, "the rest": 2}, "shares_of_the_lowest_empty_state_percent": {"Ca 3d": 92, "the rest": 8}}, "ground_state": {"method": "r²SCAN+rVV10", "program": "our DFT code", "energy_above_hull_meV_per_atom": 39, "magnetic_order": "none"}, "run_times": {"this_property": ["Our DFT code, r²SCAN+rVV10 single point with density of states, 2 runs (8 atoms, 96 k-points, 832-point k-mesh for the density of states): 30 to 31 s each on 16 vCPUs (Intel Xeon).", "Of these, the runs added for the analysis of the shells (methods run: r²SCAN+rVV10) used 8.0 vCPU-minutes.", "Of these, the runs added for the analysis of the band edges (methods run: r²SCAN+rVV10) used 8.3 vCPU-minutes.", "A calculation may also rest on runs that weren't added for it."]}}